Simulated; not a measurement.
{"material": "amorphous Mg₄₅Hf₃₁Zr₂₄ oxide", "nominal_atomic_percent": {"Hf": 12.16, "Mg": 17.65, "O": 60.78, "Zr": 9.41}, "how_its_cells_were_made": "The learned potential PET-MAD-S 1.6 cooled 6 melts of about 99 atoms (starting temperature 3900 to 4500 K) at 86 to 99 K/ps, with its pressure corrected to DFT's, to 45% of their starting temperature, and then to 300 K in a few ps. VASP, in r²SCAN+rVV10 without spin, then relaxed each glass's atoms and volume at 0 K. Springs kept the hot anions from pairing. So fast a quench leaves more disorder than a real glass has, and the composition may really crystallise or unmix.", "cell": "Number 1 of 6. One cell's values scatter about the glass's.", "atoms_in_the_cell": {"Hf": 12, "Mg": 17, "O": 59, "Zr": 9}, "structure": {"method": "A learned potential's quench, last relaxed in r²SCAN+rVV10 by our DFT code.", "cubic_cell_side_angstrom": 10.503, "positions_angstrom": {"Hf": [[9.43, 6.78, 6.91], [3.38, 3.3, 4.22], [8.06, 9.4, 6.0], [5.0, 2.2, 9.87], [0.25, 8.93, 3.75], [0.47, 1.43, 5.1], [3.58, 6.97, 3.15], [1.67, 6.32, 8.58], [2.56, 0.89, 1.83], [8.1, 0.68, 3.22], [10.5, 2.97, 2.18], [8.53, 7.97, 1.13]], "Mg": [[3.87, 9.52, 9.05], [0.85, 4.24, 6.55], [8.84, 3.8, 4.83], [1.07, 5.8, 2.38], [2.39, 7.27, 5.76], [9.87, 0.49, 0.52], [7.82, 2.42, 0.01], [3.62, 10.22, 4.93], [9.29, 6.24, 3.88], [5.51, 1.96, 2.58], [7.26, 10.42, 8.73], [5.85, 8.31, 3.9], [3.87, 6.52, 0.0], [2.87, 1.62, 7.27], [2.03, 3.22, 10.07], [7.18, 4.4, 8.22], [3.95, 4.52, 7.67]], "O": [[3.85, 1.23, 3.41], [3.96, 8.2, 4.98], [2.07, 2.7, 5.8], [3.26, 9.91, 0.49], [0.14, 0.58, 7.01], [1.58, 10.19, 4.81], [6.22, 3.29, 0.72], [2.46, 5.57, 6.84], [6.83, 1.96, 4.21], [8.12, 5.87, 0.92], [6.29, 2.64, 8.37], [1.56, 2.26, 3.3], [0.93, 7.66, 7.04], [6.46, 0.43, 1.78], [5.39, 6.34, 3.94], [2.6, 10.28, 7.8], [9.17, 8.77, 7.61], [7.47, 8.75, 10.08], [7.58, 5.14, 3.9], [6.96, 9.76, 4.38], [5.44, 0.25, 9.69], [5.61, 5.69, 7.74], [0.98, 1.7, 0.8], [4.69, 3.9, 5.81], [0.32, 9.71, 9.93], [9.47, 10.4, 4.66], [9.52, 2.15, 3.84], [6.91, 8.04, 2.14], [4.51, 1.09, 6.14], [0.17, 7.04, 10.11], [4.46, 8.7, 2.47], [9.93, 2.88, 6.21], [7.38, 3.93, 6.28], [5.08, 3.74, 3.15], [6.41, 9.16, 7.42], [8.69, 0.97, 9.5], [10.5, 5.33, 8.13], [9.39, 7.93, 5.01], [8.17, 6.2, 8.58], [0.9, 2.76, 8.52], [2.97, 5.15, 9.49], [8.83, 1.97, 1.55], [0.56, 4.38, 0.66], [1.28, 9.78, 2.16], [1.64, 7.41, 3.96], [3.6, 2.77, 8.63], [10.14, 7.38, 2.34], [10.17, 4.66, 3.12], [8.69, 3.64, 9.27], [2.46, 8.05, 9.24], [3.58, 2.3, 0.82], [2.42, 6.91, 1.38], [9.91, 5.41, 5.59], [7.76, 0.82, 6.84], [2.7, 5.01, 3.51], [9.14, 9.76, 2.01], [4.86, 6.07, 1.52], [5.03, 7.95, 9.75], [7.34, 7.08, 6.25]], "Zr": [[1.54, 8.55, 0.57], [6.56, 7.49, 8.41], [6.23, 2.05, 6.19], [5.62, 9.29, 0.92], [9.66, 2.12, 8.05], [6.3, 5.01, 2.2], [0.77, 9.48, 8.0], [6.2, 5.43, 5.56], [9.57, 5.29, 10.09]]}}, "density": {"method": "The volume that VASP's r²SCAN+rVV10 gave after the learned potential's quench.", "known_error": "It was 4% from the measured density (root mean square) in 45 oxide glasses and dense films.", "g_per_cm3": 6.19}, "thermal_conductivity": {"method": "Calculated by the harmonic theory of Allen and Feldman, in r²SCAN+rVV10 without spin, by our plane-wave PAW DFT code. That relaxed the cell's atoms again at its volume, to 0.003 eV/Å, and found its force constants by perturbation theory, at 500 eV and Γ. They were interpolated to 4×4×4 wavevectors, with the long-ranged forces of the Born charges. A mode's diffusivity sums its couplings to the others by the heat flux, and we gave that sum's delta function a Gaussian's standard deviation of 1.2 meV, which is four spacings of the lower half of the modes. The modes have Bose–Einstein statistics, and the structure is frozen at every temperature. Anharmonicity, the long free paths of sound waves, any electrons' heat and a film's interfaces are left out.", "known_error": "It usually reads low, and it failed its check on films. For about 55 bulk oxide glasses at room temperature, it gave a median 0.8 of the measured value, and 0.65 to 1.1 for eight in ten. About a quarter of those were measured as diffusivities, which we multiplied by our own heat capacities. For 19 oxide and nitride films the median was 0.8 too, but that range was 0.5 to 1.6, and it predicted the changes between one laboratory's films no better than assuming none. In–Zn and In–Ga–Zn oxides read 0.45 to 0.75, and no oxide of Hf or Zr could be checked. Other temperatures are nearly unchecked, and the cold values can be much lower still, as Si₃N₄'s was at 100 K.", "at_300_k_w_per_m_k": 0.964, "along_x_y_and_z_at_300_k_w_per_m_k": [0.91, 0.998, 0.983], "by_temperature_w_per_m_k": {"100 K": 0.429, "150 K": 0.632, "200 K": 0.783, "250 K": 0.889, "300 K": 0.964, "400 K": 1.05, "500 K": 1.1, "600 K": 1.13}}, "dielectric_response": {"method": "Perturbation theory in r²SCAN+rVV10 by our DFT code, on a shifted 2×2×2 mesh, with the ions' part from the harmonic modes at Γ. One soft mode can dominate that part in a cell.", "known_error": "These weren't themselves checked against measurements. In 356 oxide cells both constants were a median 2% above those of a method in VASP, whose static constant erred by about 25% against measured oxides. That one was 1.6 to 1.8 times too high for five of nine films with much La or Zr, and only 0.4 to 0.6 of the four highest measured constants, those of Nb₂O₅, SrTa₂O₆, LaLuO₃ and a bismuth borate.", "electronic_dielectric_constant": 3.91, "static_dielectric_constant": 20.6, "mean_born_charges_e": {"Hf": 4.75, "Mg": 2.12, "O": -2.32, "Zr": 4.84}}, "run_times": ["r²SCAN+rVV10 relaxation, perturbation theory with a field and Allen–Feldman sums in our DFT code (97 atoms): 543 s on 16 vCPUs (AMD EPYC)."]}